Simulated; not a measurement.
{"formula": "La2Cu4Ga3Ge", "space_group": "P-4m2", "property": "orbital make-up of the electronic states", "method": {"name": "r²SCAN, with Löwdin's projections of the states", "program": "our DFT code", "known_error": "In our tests on 61 crystals, our DFT code and VASP agreed within 0.05 eV on a centre and 1 point on a share nine times in ten, but another choice of orbitals often changes a share by 10 to 60% of itself, and typically moves a centre by 0.1 eV, or by 0.3 for an early metal's d and 0.7 for a metal's p."}, "notes": ["Our DFT code projects the states on free atoms' orbitals, made orthogonal by Löwdin's method, and our own script averages over energy, so counts and shares are approximate.", "A shell's centre is the mean energy of the middle 80% of its filled states, over all its element's atoms, and its marks are the means around their 10% and 90% points. Its count includes its share of the bonds, so a formally empty shell has one too.", "Energies are from the Fermi level, and states are counted down to −12 eV, or −17 for La 5d, Ga 4s, Ga 4p, Ge 4s and Ge 4p. A shell may have gaps between its marks, so its centre is a mean and needn't be a level. Weight in a distant band can pull a mark far out, and the centre too.", "Densities of states are of both spins, and are converged to about 5%, except beside narrow peaks and in dips. Those at the Fermi level are averaged over about 0.1 eV, so beside a steep edge they take in its tail.", "The rest of the states lies in shells that aren't named, such as most elements' outer s, or in no orbital, as between the atoms. Most metals' empty p shells aren't projected on, so their neighbours' counts and shares take in part of that weight.", "The d shell of La is wide enough to take in part of the neighbours' states, so its weight in the filled states and at the Fermi level can be too high.", "The f shell of La is empty in the free atom, so its count is mixed in from other states, and its weight in the filled states and at the Fermi level depends much on the projection."], "structure": {"cell": {"a": 4.279, "c": 9.986}, "sites": [["La", "2g", 0, 0.5, 0.2486], ["Cu", "1a", 0, 0, 0], ["Cu", "1b", 0.5, 0.5, 0], ["Cu", "2g", 0, 0.5, 0.6282], ["Ga", "1c", 0.5, 0.5, 0.5], ["Ga", "2g", 0, 0.5, 0.8756], ["Ge", "1d", 0, 0, 0.5]], "relaxed_in": "r²SCAN", "starting_structure": "a calculated one from the Alexandria database"}, "values": {"filled_shells": {"La 5d": {"electrons_per_atom": 2.2, "centre_eV": -2.4, "lower_mark_eV": -7.0, "upper_mark_eV": -0.2}, "La 4f": {"electrons_per_atom": 0.2, "centre_eV": -1.77, "lower_mark_eV": -4.8, "upper_mark_eV": -0.2}, "Cu 3d": {"electrons_per_atom": 9.7, "centre_eV": -3.29, "lower_mark_eV": -4.0, "upper_mark_eV": -2.5}, "Ga 4s": {"electrons_per_atom": 1.3, "centre_eV": -6.32, "lower_mark_eV": -8.3, "upper_mark_eV": -1.8}, "Ga 4p": {"electrons_per_atom": 2.4, "centre_eV": -2.41, "lower_mark_eV": -6.3, "upper_mark_eV": -0.3}, "Ge 4s": {"electrons_per_atom": 1.4, "centre_eV": -8.61, "lower_mark_eV": -10.4, "upper_mark_eV": -3.1}, "Ge 4p": {"electrons_per_atom": 3.0, "centre_eV": -3.13, "lower_mark_eV": -6.7, "upper_mark_eV": -0.8}}, "states_at_the_fermi_level_per_eV_per_atom": 0.49, "mean_states_per_eV_per_atom_in_ranges_from_the_fermi_level": {"−1.5 to 0 eV": 0.53, "−0.3 to 0 eV": 0.57, "0 to 0.3 eV": 0.48, "0 to 1.5 eV": 0.34}, "shares_at_the_fermi_level_percent": {"La 5d": 37, "Ga 4p": 33, "Cu 3d": 11, "Ge 4p": 5, "La 4f": 4, "Ga 4s": 3, "Ge 4s": 1, "the rest": 7}, "states_at_the_fermi_level_per_eV_per_atom_of_its_element": {"La 5d": 0.9, "La 4f": 0.086, "Cu 3d": 0.14, "Ga 4s": 0.044, "Ga 4p": 0.53, "Ge 4s": 0.039, "Ge 4p": 0.27}}, "ground_state": {"method": "r²SCAN", "program": "our DFT code", "energy_above_hull_meV_per_atom": 49, "magnetic_order": "none"}, "notes_on_the_results": {"notes": ["Within 1.5 eV of the Fermi level the density of states, per eV and atom and averaged over about 0.1 eV, is highest (0.70) at −0.30 eV. Within 1.5 eV of the Fermi level it is lowest (0.20) at +1.25 eV."]}, "run_times": {"this_property": ["Our DFT code, r²SCAN single point with density of states (10 atoms, 256 k-points, 1,575-point k-mesh for the density of states): 34 s on 16 vCPUs (AMD EPYC)."]}}